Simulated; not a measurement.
{"formula": "C10H6Te2", "space_group": "P-1", "property": "band gap", "method": {"name": "HSE06, without phonons or spin–orbit coupling, but for the values that name the coupling", "program": "dft", "known_error": ""}, "notes": ["HSE06's band edges were sought on its k-mesh, at points where the ground state's bands lie at or near their edges, and where its own levels pointed to a narrower gap. So a place that symmetry doesn't fix is usually taken from those bands, and is only rough.", "The change that spin–orbit coupling makes to the gap is from HSE06 made self-consistent with it.", "Coordinates of k are in the reciprocal axes of the conventional cell."], "values": {"band_gap_eV": 2.61, "gap_type": "indirect", "valence_top_at": "near k = (−0.38, 0.02, 0.08)", "conduction_bottom_at": "zone-boundary point k = (0, 0, 0.5)", "least_direct_gap_eV": 2.72, "least_direct_gap_at": "Γ", "band_gap_with_spin_orbit_eV": 2.61, "least_direct_gap_with_spin_orbit_eV": 2.72}, "structure": {"cell": {"a": 5.721, "b": 7.903, "c": 10.282, "alpha": 96.49, "beta": 102.89, "gamma": 90.95}, "sites": [["C", "2i", 0.0976, 0.0756, 0.1292], ["C", "2i", 0.1277, 0.0159, 0.8994], ["C", "2i", 0.1292, 0.9467, 0.6668], ["C", "2i", 0.2234, 0.0923, 0.0308], ["C", "2i", 0.2418, 0.0248, 0.789], ["C", "2i", 0.2676, 0.6547, 0.1979], ["C", "2i", 0.2739, 0.5694, 0.9557], ["C", "2i", 0.3766, 0.5777, 0.0937], ["C", "2i", 0.3876, 0.6557, 0.327], ["C", "2i", 0.3958, 0.4932, 0.8641], ["H", "2i", 0.0935, 0.7103, 0.1722], ["H", "2i", 0.1004, 0.6233, 0.9232], ["H", "2i", 0.1964, 0.9438, 0.5763], ["H", "2i", 0.3241, 0.7085, 0.4139], ["H", "2i", 0.3942, 0.1636, 0.0528], ["H", "2i", 0.4141, 0.0929, 0.8043], ["Te", "2i", 0.1972, 0.1713, 0.3324], ["Te", "2i", 0.2874, 0.4632, 0.6545]], "relaxed_in": "r²SCAN+rVV10", "starting_structure": "a measured one from the Crystallography Open Database"}, "ground_state": {"method": "r²SCAN+rVV10", "program": "dft", "energy_above_hull_meV_per_atom": 300, "band_gap_eV": 2.07, "band_gap_with_spin_orbit_eV": 2.07, "magnetic_order": "none"}, "run_times": {"this_property": ["HSE06 single point with band energies (36 atoms, 24 k-points, bands at 5 k-points): 42 s on 32 vCPUs (Intel Xeon).", "HSE06 single point with band energies (36 atoms, 12 k-points, bands at 2 k-points): 16 s on 16 vCPUs (AMD EPYC).", "HSE06+SOC single point with band energies (36 atoms, 12 k-points, bands at 2 k-points): 2.2 min on 32 vCPUs (Intel Xeon).", "Together these used 97 vCPU-minutes."]}}